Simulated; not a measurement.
{"formula": "Fe2CoPd3", "space_group": "Cmmm", "property": "magnetocrystalline anisotropy and orbital moments", "method": {"name": "r²SCAN with spin–orbit coupling, in the projected form, by second variation, summed by tetrahedra", "program": "dft", "known_error": "On 20 ferromagnetic metals in our tests, given their measured structures and orders, it had the measured easy direction for 16 and the anisotropy constant within a factor of two for 10, but another order can reverse its sign. r²SCAN has no unique form for spins that can tilt. On 60 random magnets with small cells, in the DFT code but with smearing, older PAW data and coarser k-meshes, the spin–orbit part in its multicollinear form, which we trust less, differed from the projected form's by a median of 21%, and had the other sign for 6. In the projected form, second variation came within 10% of self-consistent runs for 56 of the 58 of those that had both."}, "notes": ["Spin–orbit coupling is added to the collinear state by second variation. In r²SCAN the spin moments within atomic spheres are Fe 3.36, Co 2.14, Pd1 0.41, Pd2 0.39 μB. The magnetic atoms are taken to be those of Fe and Co.", "The anisotropy field is 2K/M, the magnetic hardness is √(K/μ₀M²), and the bound on the energy product is for a coercivity as large as that field.", "The anisotropy is for 0 K, and includes the dipolar energy. We haven't tested the orbital moments against measurements.", "An element's sites are numbered as they come in the structure.", "The remaining notes are on the crystal's structure and ground state.", "r²SCAN puts the magnetic metals Cr, Fe and Co too low in energy beside many of their compounds, so one that has been made can seem unstable, most of all where that element is among its competing phases.", "r²SCAN can give a metal moments that are too large, or that the real one lacks, and can choose the wrong order."], "values": {"anisotropy_constant_MJ_per_m3": 0.34, "anisotropy_energy_meV_per_magnetic_atom": 0.058, "easy_axis": "a", "hard_axis": "c", "direction_is_clear_of_the_k_point_error": true, "anisotropy_field_T": 0.63, "magnetic_hardness_parameter": 0.48, "bound_on_the_energy_product_kJ_per_m3": 376, "spin_magnetisation_T": 1.38, "orbital_moments_μB": {"spins along a": {"Fe": 0.065, "Co": 0.094, "Pd1": 0.036, "Pd2": 0.034}, "spins along b": {"Fe": 0.062, "Co": 0.094, "Pd1": 0.036, "Pd2": 0.034}}}, "structure": {"cell": {"a": 3.771, "b": 11.561, "c": 3.728}, "sites": [["Fe", "4i", 0, 0.3391, 0], ["Co", "2a", 0, 0, 0], ["Pd", "2c", 0.5, 0, 0.5], ["Pd", "4j", 0, 0.1669, 0.5]], "relaxed_in": "r²SCAN", "starting_structure": "a calculated one from the Alexandria database"}, "ground_state": {"method": "r²SCAN", "program": "dft", "energy_above_hull_meV_per_atom": 93, "magnetic_order": "ferromagnetic"}, "notes_on_the_results": {"notes": ["The easiest direction is a. Spins along b cost 0.058 meV per magnetic atom more, and along c, the hardest, 0.204. The barrier between the first two is K = 0.344 MJ/m³, to within about 0.052 from the k-points and how they are summed.", "In meV per magnetic atom, the energy along b less that along a is made of +0.052 from spin–orbit coupling in second variation with smearing, +0.008 from removing the smearing and −0.001 from the dipolar fields between the atoms (without a sample's shape). Half the change in each element's spin–orbit energy is Fe +0.016, Co +0.014, Pd +0.020. That splits what two elements cause together equally between them, and would add up to the first part if second order were exact.", "Orbital moments are means over a site's atoms, projected on orthogonalised (Löwdin) atomic orbitals, in second variation, and positive where parallel to the atom's spin.", "The dipolar part is summed over the spin density of the run without spin–orbit coupling. It leaves out each atom's field on itself, taking an atom to be all the points that lie nearest to it.", "In its projected form, r²SCAN sees the spin density only along the direction that is being tested, so a tilt of the spins away from that direction has no exchange field.", "The finest k-mesh has 4,800 points. The directions' energies are summed on it by tetrahedra, which have no smearing but converge more slowly with the k-mesh. The density, the spin and orbital moments and the elements' shares have a Gaussian smearing of 0.1 eV. The PAW data and the cutoff, of 561 eV, are the defaults of the DFT code."]}, "run_times": {"this_property": ["r²SCAN single point (6 atoms, 600 k-points, spin-polarised): 37 s on 4 vCPUs (Intel Xeon).", "NumPy and SciPy, dipolar sum over the spin density: 3 s on 4 vCPUs (Intel Xeon).", "r²SCAN single point with force-theorem magnetic anisotropy, continued from the converged state (6 atoms, 600 k-points, 4,800-point k-mesh for the non-self-consistent bands, spin-polarised): 6.9 min on 4 vCPUs (Intel Xeon).", "Together these used 30 vCPU-minutes."]}}